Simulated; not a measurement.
{"formula": "Mn6Si5", "space_group": "Ibam", "property": "magnetic moments under pressure", "method": {"name": "r²SCAN, from cells of slightly less and more volume with the shape and atoms relaxed, at 0 K", "program": "dft", "known_error": "In our tests of r²SCAN on three strongly magnetic metals, the net moment's fall with pressure was within 12% of the measured one in two of them, but three times too small in YFe₂, and in 29 crystals whose d ln m/d ln V was 1 or more, another meta-GGA found no magnetic order in half, and typically differed by a factor of two in the rest."}, "notes": ["r²SCAN can give V, Cr or Mn moments that are too large, or that the real metal lacks, and may then make it far too soft. In one test, on ten metals in which a third or more of the atoms were of those elements and had at least 1 μB, three bulk moduli were 24 to 43% below the measured ones, and the rest within 18%.", "The remaining notes are on the crystal's structure and ground state.", "r²SCAN can give a metal moments that are too large, or that the real one lacks, and can choose the wrong order.", "r²SCAN's large moments on Mn made several metals' volumes over 5% too large in our tests."], "structure": {"cell": {"a": 7.22, "b": 15.606, "c": 4.812}, "sites": [["Mn", "8g", 0, 0.3104, 0.25], ["Mn", "8j", 0.1061, 0.1446, 0], ["Mn", "8j", 0.2469, 0.4333, 0], ["Si", "4a", 0, 0, 0.25], ["Si", "8j", 0.0924, 0.5655, 0], ["Si", "8j", 0.2061, 0.7844, 0]], "relaxed_in": "r²SCAN", "starting_structure": "a guess, made by putting other elements into another crystal's structure, and relaxing or resizing it with learned potentials"}, "values": {"log_moment_slope_with_log_volume": 0.93, "hydrostatic_bulk_modulus_GPa": 157}, "ground_state": {"method": "r²SCAN", "program": "dft", "energy_above_hull_meV_per_atom": 8, "magnetic_order": "ferromagnetic"}, "notes_on_the_results": {"notes": ["With 2% less and more volume (steps of 0.02 in ln V), and the shape and atoms relaxed, in the same magnetic order, the pressure changes by +3.30 and −2.98 GPa, which is a bulk modulus of 157 GPa. Each 1% of volume changes a by 0.30%, b by 0.33% and c by 0.37%.", "The integral of the spin density's size, which is 1.62 μB per atom, changes by −1.86% when squeezed and by +1.87% when stretched, so d ln m/d ln V is 0.93. The net moment changes by −0.201 and +0.203 μB per formula unit."]}, "run_times": {"this_property": ["r²SCAN relaxation in a fixed cell, 6 runs (22 atoms, 320 k-points, spin-polarised): from 42 s (2 steps) to 80 s (4 steps) on 16 vCPUs (AMD EPYC), summing to 6.2 min."]}}